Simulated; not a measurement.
{"formula": "Zn2Ga6Al3", "space_group": "R-3m", "property": "orbital make-up of the electronic states", "method": {"name": "r²SCAN, with Löwdin's projections of the states", "program": "our DFT code", "known_error": "In our tests on 61 crystals, our DFT code and VASP agreed within 0.05 eV on a centre and 1 point on a share nine times in ten, but another choice of orbitals often changes a share by 10 to 60% of itself, and typically moves a centre by 0.1 eV, or by 0.3 for an early metal's d and 0.7 for a metal's p."}, "notes": ["Our DFT code projects the states on free atoms' orbitals, made orthogonal by Löwdin's method, and our own script averages over energy, so counts and shares are approximate.", "A shell's centre is the mean energy of the middle 80% of its filled states, over all its element's atoms, and its marks are the means around their 10% and 90% points. Its count includes its share of the bonds, so a formally empty shell has one too.", "In our tests against measurement (in arXiv:1505.05245 and arXiv:2007.11150), r²SCAN put the d states of Zn and Cd 1.6 to 3.2 eV too high.", "Energies are from the Fermi level, and states are counted down to −17 eV. A shell may have gaps between its marks, so its centre is a mean and needn't be a level. Weight in a distant band can pull a mark far out, and the centre too.", "Densities of states are of both spins, and are converged to about 5%, except beside narrow peaks and in dips. Those at the Fermi level are averaged over about 0.1 eV, so beside a steep edge they take in its tail.", "The rest of the states lies in shells that aren't named, such as most elements' outer s, or in no orbital, as between the atoms. Most metals' empty p shells aren't projected on, so their neighbours' counts and shares take in part of that weight."], "values": {"filled_shells": {"Zn 3d": {"electrons_per_atom": 10.0, "centre_eV": -7.89, "lower_mark_eV": -8.3, "upper_mark_eV": -7.5}, "Ga 4s": {"electrons_per_atom": 1.2, "centre_eV": -5.81, "lower_mark_eV": -10.4, "upper_mark_eV": -1.2}, "Ga 4p": {"electrons_per_atom": 2.2, "centre_eV": -4.36, "lower_mark_eV": -9.2, "upper_mark_eV": -0.9}, "Al 3p": {"electrons_per_atom": 1.9, "centre_eV": -4.89, "lower_mark_eV": -9.8, "upper_mark_eV": -1.0}}, "states_at_the_fermi_level_per_eV_per_atom": 0.32, "mean_states_per_eV_per_atom_in_ranges_from_the_fermi_level": {"−1.5 to 0 eV": 0.32, "−0.3 to 0 eV": 0.31, "0 to 0.3 eV": 0.35, "0 to 1.5 eV": 0.37}, "shares_at_the_fermi_level_percent": {"Ga 4p": 40, "Ga 4s": 19, "Al 3p": 18, "Zn 3d": 1, "the rest": 23}, "states_at_the_fermi_level_per_eV_per_atom_of_its_element": {"Zn 3d": 0.011, "Ga 4s": 0.11, "Ga 4p": 0.23, "Al 3p": 0.21}}, "structure": {"cell": {"a": 3.032, "c": 69.139}, "sites": [["Zn", "6c", 0, 0, 0.4553], ["Ga", "6c", 0, 0, 0.0924], ["Ga", "6c", 0, 0, 0.1819], ["Ga", "6c", 0, 0, 0.3643], ["Al", "3a", 0, 0, 0], ["Al", "6c", 0, 0, 0.2716]], "relaxed_in": "r²SCAN", "starting_structure": "a calculated one from the Alexandria database"}, "ground_state": {"method": "r²SCAN", "program": "our DFT code", "energy_above_hull_meV_per_atom": 103, "magnetic_order": "none"}, "notes_on_the_results": {"notes": ["Within 1.5 eV of the Fermi level the density of states, per eV and atom and averaged over about 0.1 eV, is highest (0.39) at +0.55 eV. Within 1.5 eV of the Fermi level it is lowest (0.29) at −1.10 eV."]}, "run_times": {"this_property": ["Our DFT code, r²SCAN single point with density of states (11 atoms, 13×13×13 k-mesh, 25×25×25 k-mesh for the density of states): 85 s on 16 vCPUs (AMD EPYC)."]}}